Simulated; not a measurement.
{"material": "amorphous SiO₂/largely crystalline HfO₂ with an oxide layer of 75% Li and 25% V", "family": "dipole layers between amorphous silica and largely crystalline hafnia", "design": {"dopant": "V", "codopant": "Li", "share": 75}, "added_cations_1e14_per_cm2": {"Li": 5.44, "V": 1.81}, "method": "Learned potentials made this structure. NEP89 quenched the two films, and PET-MAD relaxed them, and then, with every mass set to 25 u, melted the middle of the stack at 5000 K, held it at 3200 K for 4.5 ps, cooled it to 1400 K in 9 ps and then to 100 K, and relaxed it. r²SCAN at 500 eV (PAW, Γ point, dipole correction) then relaxed it for up to 12 steps, towards 0.12 eV/Å. Atoms tagged 0 stayed where the potentials put them, and those tagged 2 moved as one body. The undoped stacks' and crystalline oxides' values were calculated beforehand in the DFT code, with the same PAW files. A threshold shift is the vacuum step of a blank, which is the same stack with a layer of HfO₂, less this stack's.", "check_against_measurements": "This method missed its check: for six elements, differences between mean shifts were 0.32 V off, where 0.25 was allowed and predicting no change gives 0.44. That supports a large change's direction, and not its size. The other quantities are unchecked. No measured shift was compared for Li. No measured shift was compared for V.", "limits": "There is no silicon channel, gate metal or fixed charge, and the layer was put at the interface by hand. The potentials have no explicit long-range electrostatics. PET-MAD's energies favour large dipoles more than r²SCAN's do, so it probably exaggerates differences between layers. The slab's free faces can set its gap. The melt's height is fixed by an assumed volume for each oxide, which the added thickness mostly repeats.", "note": "This is one small glass. Its step scatters from glass to glass by 0.6 to 1.2 V, depending on the layer, so only the mean of many is a prediction. A state's shares are as the DFT code divides it among the atoms, and another division would give other shares.", "zero_of_the_shifts": "The blank only adds HfO₂ to HfO₂, which should shift nothing, yet its vacuum step lies 0.26 ± 0.05 V from that of the stack with no layer, for an unknown cause. So the zero of these shifts is unsure by about that much, and those from the blank were mostly more negative than the measured ones.", "threshold_shift_of_all_cells_V": {"mean": -0.813, "standard_error": 0.087, "cells": 126, "mean_from_the_stack_with_no_layer": -0.547}, "r2SCAN": {"vacuum_step_hafnia_less_silica_eV": -0.1, "slab_gap_eV": 3.408, "highest_filled_state_shares": {"O": 0.95, "Si": 0.0, "Hf": 0.04, "Li": 0.0, "V": 0.0}, "lowest_empty_state_shares": {"O": 0.27, "Si": 0.0, "Hf": 0.03, "Li": 0.02, "V": 0.68}, "threshold_shift_V": -1.289, "largest_force_left_eV_per_angstrom": 0.107, "dopants": {"Li": {"effective_coordination_number": 2.62, "oxygen_bond_angstrom": 1.936, "share_of_its_oxygens_on_Si": 0.06, "share_of_its_oxygens_on_Hf": 0.81}, "V": {"effective_coordination_number": 3.9, "oxygen_bond_angstrom": 1.701, "share_of_its_oxygens_on_Si": 0.0, "share_of_its_oxygens_on_Hf": 0.75}}, "Si_O_Si_bridges": 47, "oxygens_on_one_Si": 2, "O_O_bonds": 0}, "structure_from_the_learned_potentials": {"cell_angstrom": [10.5, 10.5, 28.0], "elements": "O O O Si O O Si Si O O O O O O Si O O Si Si O O O Si O O Si Si Si Si O O O Si Si O O O O O O O O O Si O Si O O O O O O Si Si Si O Si O Si O Si O O Si O Si Si O O O O O O O Hf O O O Hf O O O Hf O O O O Hf Hf Hf O Hf Hf Hf O Hf Hf O Hf O Hf Hf O O O Hf Hf O O O O O Hf O O O Hf O O O Hf Hf O Hf O Hf Hf O O O O O O O O O Hf O O O O O O O O Li V Li Li O Li O Li V Li O O O O O", "tags": "0010101110110011100001100000111101010111100011001100110001111111000011002121222112111212221121211121112122122111121222122221211111122211222212121111111111111111", "positions_angstrom": [[1.993, 1.491, 8.812], [4.124, 2.274, 7.415], [1.859, 8.726, 12.365], [9.264, 4.665, 5.891], [8.684, 9.041, 10.068], [5.684, 2.677, 5.384], [4.552, 9.995, 9.432], [4.02, 4.067, 12.204], [7.9, 0.941, 10.097], [8.797, 4.752, 7.446], [7.038, 7.632, 11.643], [1.016, 5.7, 9.608], [2.145, 7.383, 7.875], [10.11, 0.345, 8.568], [5.144, 4.744, 9.718], [9.655, 8.281, 12.335], [3.801, 3.876, 9.276], [0.971, 0.713, 7.805], [4.201, 2.12, 5.809], [4.209, 0.537, 5.447], [8.827, 8.846, 5.901], [3.691, 2.472, 12.137], [8.654, 10.376, 9.141], [0.707, 1.694, 6.522], [6.186, 9.282, 5.88], [2.077, 8.446, 6.643], [9.853, 7.606, 6.21], [4.667, 9.713, 6.268], [4.626, 1.232, 11.745], [4.368, 7.837, 11.936], [8.274, 4.852, 12.179], [6.451, 4.54, 8.815], [0.854, 7.152, 8.84], [9.034, 3.748, 11.396], [7.365, 2.613, 7.514], [5.337, 4.28, 11.254], [4.688, 10.034, 7.857], [3.2, 9.338, 10.102], [0.825, 6.374, 12.134], [0.692, 8.159, 10.109], [3.967, 10.38, 12.407], [10.065, 7.369, 7.837], [2.804, 2.816, 5.236], [7.881, 3.848, 8.432], [4.643, 0.967, 10.115], [7.698, 1.137, 11.695], [1.689, 9.894, 7.247], [1.978, 3.761, 7.513], [0.198, 3.883, 11.427], [5.126, 6.4, 9.889], [3.549, 8.567, 5.967], [7.71, 10.076, 7.904], [3.31, 9.068, 11.714], [1.192, 5.13, 11.143], [2.926, 2.761, 8.382], [8.186, 3.61, 5.218], [1.425, 3.113, 6.128], [5.731, 9.013, 9.988], [8.276, 8.715, 11.592], [7.984, 10.145, 12.402], [5.581, 7.632, 10.837], [8.81, 2.234, 12.126], [6.184, 1.512, 12.085], [0.602, 7.903, 11.705], [9.304, 6.249, 5.474], [7.235, 2.443, 5.892], [7.643, 9.903, 6.293], [7.726, 0.898, 5.602], [8.682, 3.55, 9.793], [2.696, 4.769, 11.581], [0.268, 4.088, 5.557], [0.856, 7.983, 5.659], [8.344, 4.847, 22.73], [6.195, 3.625, 15.522], [1.8, 3.095, 22.354], [9.974, 5.314, 16.37], [8.342, 1.348, 22.725], [0.328, 10.096, 20.968], [9.715, 8.345, 21.255], [4.094, 1.3, 19.075], [4.497, 8.423, 19.169], [0.326, 3.097, 20.966], [8.63, 10.032, 18.658], [7.249, 1.155, 14.643], [9.495, 4.947, 19.145], [3.051, 10.102, 20.77], [2.44, 8.936, 15.322], [1.801, 10.096, 22.356], [1.801, 6.594, 22.349], [7.051, 6.595, 22.357], [7.622, 8.562, 15.104], [3.22, 3.06, 18.575], [4.467, 8.347, 21.252], [0.014, 1.693, 16.568], [3.095, 8.348, 22.722], [10.08, 6.53, 18.075], [7.876, 4.791, 16.445], [5.111, 9.322, 16.529], [7.048, 3.095, 22.354], [2.2, 8.403, 18.098], [8.002, 2.704, 18.749], [5.376, 10.232, 18.286], [0.652, 1.346, 22.782], [2.613, 5.718, 15.205], [3.095, 4.845, 22.72], [9.714, 1.346, 21.254], [8.563, 10.261, 14.856], [5.904, 8.349, 22.782], [5.577, 3.094, 20.964], [7.998, 6.608, 17.448], [1.582, 5.879, 17.99], [7.008, 8.958, 18.196], [6.49, 7.789, 16.506], [3.053, 6.597, 20.766], [0.738, 3.04, 15.239], [5.579, 6.597, 20.968], [4.462, 1.345, 21.254], [0.654, 4.848, 22.78], [7.018, 0.976, 18.892], [8.302, 10.096, 20.771], [7.05, 10.096, 22.354], [9.713, 4.846, 21.255], [8.345, 8.346, 22.728], [3.409, 6.758, 18.563], [0.654, 8.343, 22.781], [1.437, 4.557, 16.309], [4.587, 5.09, 15.545], [4.502, 1.448, 14.556], [6.952, 4.281, 18.129], [0.074, 8.095, 16.471], [8.822, 2.897, 16.892], [8.301, 6.596, 20.772], [0.329, 6.595, 20.96], [5.903, 4.846, 22.779], [4.69, 6.592, 16.998], [1.379, 2.94, 17.807], [4.466, 4.845, 21.25], [5.901, 1.345, 22.781], [3.048, 3.091, 20.767], [3.094, 1.347, 22.73], [4.058, 4.838, 19.16], [8.299, 3.099, 20.77], [9.719, 8.364, 19.111], [5.581, 10.097, 20.961], [9.616, 1.352, 19.095], [6.884, 5.475, 13.129], [5.839, 1.889, 15.388], [1.976, 10.064, 19.179], [0.26, 2.178, 13.648], [10.319, 0.687, 14.715], [2.166, 7.301, 14.372], [1.22, 0.176, 17.277], [7.429, 5.911, 19.185], [1.457, 9.035, 16.682], [3.986, 10.11, 15.178], [6.546, 6.012, 15.312], [3.557, 3.81, 16.714], [5.559, 1.362, 16.94], [4.505, 4.694, 13.576], [8.927, 0.137, 16.773]]}, "structure_after_r2SCAN": {"cell_angstrom": [10.5, 10.5, 28.0], "elements": "O O O Si O O Si Si O O O O O O Si O O Si Si O O O Si O O Si Si Si Si O O O Si Si O O O O O O O O O Si O Si O O O O O O Si Si Si O Si O Si O Si O O Si O Si Si O O O O O O O Hf O O O Hf O O O Hf O O O O Hf Hf Hf O Hf Hf Hf O Hf Hf O Hf O Hf Hf O O O Hf Hf O O O O O Hf O O O Hf O O O Hf Hf O Hf O Hf Hf O O O O O O O O O Hf O O O O O O O O Li V Li Li O Li O Li V Li O O O O O", "tags": "0010101110110011100001100000111101010111100011001100110001111111000011002121222112111212221121211121112122122111121222122221211111122211222212121111111111111111", "positions_angstrom": [[1.993, 1.491, 8.812], [4.124, 2.274, 7.415], [1.861, 8.747, 12.338], [9.264, 4.665, 5.891], [8.7, 9.016, 10.038], [5.684, 2.677, 5.384], [4.564, 9.996, 9.433], [4.034, 4.052, 12.16], [7.909, 0.928, 10.092], [8.797, 4.752, 7.446], [7.05, 7.603, 11.594], [1.011, 5.699, 9.595], [2.145, 7.383, 7.875], [10.11, 0.345, 8.568], [5.145, 4.748, 9.681], [9.659, 8.265, 12.314], [3.797, 3.888, 9.244], [0.971, 0.713, 7.805], [4.201, 2.12, 5.809], [4.209, 0.537, 5.447], [8.827, 8.846, 5.901], [3.696, 2.461, 12.107], [8.659, 10.366, 9.14], [0.707, 1.694, 6.522], [6.186, 9.282, 5.88], [2.077, 8.446, 6.643], [9.853, 7.606, 6.21], [4.667, 9.713, 6.268], [4.643, 1.222, 11.741], [4.368, 7.822, 11.906], [8.246, 4.81, 12.205], [6.453, 4.559, 8.773], [0.854, 7.152, 8.84], [9.026, 3.731, 11.406], [7.365, 2.613, 7.514], [5.343, 4.247, 11.197], [4.688, 10.034, 7.857], [3.208, 9.334, 10.082], [0.855, 6.379, 12.118], [0.699, 8.163, 10.099], [3.993, 10.36, 12.375], [10.065, 7.369, 7.837], [2.804, 2.816, 5.236], [7.881, 3.848, 8.432], [4.658, 0.969, 10.104], [7.71, 1.113, 11.692], [1.689, 9.894, 7.247], [1.978, 3.761, 7.513], [0.183, 3.898, 11.403], [5.116, 6.4, 9.859], [3.549, 8.567, 5.967], [7.71, 10.076, 7.904], [3.318, 9.059, 11.693], [1.194, 5.127, 11.13], [2.926, 2.761, 8.382], [8.186, 3.61, 5.218], [1.425, 3.113, 6.128], [5.74, 9.006, 9.973], [8.281, 8.685, 11.557], [7.979, 10.107, 12.357], [5.588, 7.62, 10.816], [8.837, 2.201, 12.108], [6.201, 1.511, 12.066], [0.614, 7.908, 11.695], [9.304, 6.249, 5.474], [7.235, 2.443, 5.892], [7.643, 9.903, 6.293], [7.726, 0.898, 5.602], [8.662, 3.55, 9.798], [2.7, 4.751, 11.545], [0.268, 4.088, 5.557], [0.856, 7.983, 5.659], [8.324, 4.733, 22.659], [6.197, 3.505, 15.442], [1.779, 2.98, 22.283], [9.972, 5.207, 16.298], [8.321, 1.234, 22.654], [0.308, 9.982, 20.897], [9.694, 8.231, 21.184], [4.088, 1.199, 18.978], [4.458, 8.304, 19.091], [0.306, 2.983, 20.895], [8.588, 9.913, 18.606], [7.298, 1.045, 14.558], [9.47, 4.845, 19.062], [3.031, 9.988, 20.699], [2.439, 8.809, 15.271], [1.78, 9.981, 22.285], [1.78, 6.48, 22.278], [7.031, 6.481, 22.286], [7.562, 8.452, 15.022], [3.188, 2.946, 18.521], [4.446, 8.233, 21.181], [-0.012, 1.573, 16.541], [3.074, 8.233, 22.651], [10.07, 6.425, 18.004], [7.884, 4.684, 16.388], [5.073, 9.194, 16.473], [7.027, 2.981, 22.283], [2.129, 8.252, 18.034], [7.961, 2.588, 18.686], [5.349, 10.102, 18.223], [0.631, 1.232, 22.711], [2.599, 5.561, 15.134], [3.074, 4.731, 22.649], [9.694, 1.231, 21.183], [8.577, 10.116, 14.826], [5.883, 8.235, 22.711], [5.556, 2.98, 20.893], [7.998, 6.504, 17.38], [1.572, 5.741, 17.917], [6.98, 8.837, 18.128], [6.463, 7.67, 16.44], [3.033, 6.483, 20.695], [0.695, 2.905, 15.188], [5.558, 6.483, 20.896], [4.441, 1.231, 21.183], [0.633, 4.734, 22.709], [6.986, 0.861, 18.854], [8.282, 9.982, 20.7], [7.029, 9.982, 22.283], [9.692, 4.732, 21.184], [8.324, 8.231, 22.657], [3.382, 6.633, 18.504], [0.633, 8.229, 22.71], [1.414, 4.414, 16.252], [4.564, 4.961, 15.518], [4.532, 1.36, 14.475], [6.93, 4.173, 18.057], [0.04, 8.004, 16.359], [8.798, 2.784, 16.834], [8.281, 6.482, 20.701], [0.308, 6.481, 20.889], [5.882, 4.731, 22.708], [4.664, 6.469, 16.932], [1.348, 2.816, 17.744], [4.445, 4.731, 21.179], [5.88, 1.231, 22.71], [3.027, 2.977, 20.696], [3.073, 1.233, 22.659], [4.037, 4.72, 19.089], [8.278, 2.985, 20.699], [9.702, 8.256, 19.032], [5.56, 9.982, 20.89], [9.587, 1.242, 19.016], [6.824, 5.316, 13.234], [5.884, 1.772, 15.305], [1.9, 9.906, 19.136], [0.186, 2.025, 13.644], [10.327, 0.526, 14.676], [2.112, 7.167, 14.391], [1.217, 0.059, 17.226], [7.44, 5.789, 19.112], [1.429, 8.925, 16.614], [3.962, 10.023, 15.141], [6.54, 5.89, 15.254], [3.553, 3.661, 16.651], [5.63, 1.2, 16.839], [4.56, 4.681, 13.513], [8.903, 0.033, 16.727]]}, "run_times": ["melt and quench of 2 cells with the learned potential PET-MAD, 64 runs (160 atoms): 2,052 to 5,844 s each on 4 vCPUs (AMD EPYC, Intel Xeon).", "r²SCAN relaxation, 127 runs (160 atoms): 99 to 671 s each on 16 vCPUs (AMD EPYC, Intel Xeon).", "HSE06 single point, 4 runs (160 atoms): 463 to 882 s each on 16 vCPUs (AMD EPYC, Intel Xeon)."]}